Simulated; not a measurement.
{"formula": "IrF3", "space_group": "R-3c", "property": "point defect", "of": {"defect": "Cl on F's site"}, "method": {"name": "r²SCAN supercell at one k-point, searched from several starting structures in PBEsol, relaxed in VASP, given its energies by single points in our DFT code, corrected for its size, and set against HSE06's band edges", "program": "VASP 6.6.1 for the supercells' structures, with our DFT code for their energies, our DFT code for the band edges and the permittivity, and pydefect 0.10.1 for the correction", "known_error": "This sort of defect wasn't checked systematically, but donors' levels deeper than 0.1 eV were 0.4 eV from measured ones on average, and anion vacancies' 0.6 eV; formation energies were 0.5 eV off for Schottky and Frenkel pairs, nearly all in halides, and a like calculation of neutral oxygen vacancies was 0.8 eV off. All those tests but the oxygen vacancies' had VASP's energies for the supercells, and not our DFT code's. The cells weren't relaxed again in our DFT code, which would usually change the energies only slightly."}, "notes": ["Charges from +2 to −2 were calculated, in a supercell of 64 atoms whose images lie 9.9 Å apart. There, at one mean-value k-point, away from Γ, VASP relaxed 14 defect structures with PBEsol, and then, with r²SCAN, the best at each charge that the defect held. A relaxation stops, often at its first step in the second functional, once it is predicted to gain under 4 meV more in the first or 8 meV in the second, and that gain is counted. One that runs out of steps may have up to 50 meV left. The size correction (after Kumagai and Oba) uses a static permittivity of 5.6 to 6.2 by axis.", "Cl₂ and F₂ are taken as no richer than at 1000 K and 1 bar, and all else is at 0 K.", "An electron that might trap itself beside it wasn't sought. Only the nearest neighbours are listed, so longer bonds may be left out. In such a compound of Ir, HSE06's gap may be too wide as well as too narrow, and the levels' depths err with it. The edges' error also passes into the formation energies of charged states, and of those with a shallow or localised carrier.", "The remaining notes are on the crystal's structure and ground state.", "In our tests on compounds of Rh, Ir, Pd, Pt or Au with oxygen or a halogen, the gap in r²SCAN was typically 30 to 50% narrower than HSE06's, which may itself be too wide."], "structure": {"cell": {"a": 4.94, "c": 13.723}, "sites": [["Ir", "6b", 0, 0, 0], ["F", "18e", 0.3301, 0, 0.25]], "relaxed_in": "r²SCAN", "starting_structure": "a measured one from the Crystallography Open Database"}, "values": {"host_band_gap_eV": 3.23, "stable_charges": [0], "transition_levels": [], "formation_energy_with_fermi_level_at_valence_band_top_eV": {"0": 0.7}, "formation_energy_with_fermi_level_in_mid_gap_eV": 0.7, "growth_for_these_energies": {"favours_the_defect": "most", "chemical_potentials_from_elements_at_0_K_eV": {"Cl": -1.2, "F": -2.05}, "in_equilibrium_with": ["Cl₂ gas at 1000 K and 1 bar", "elemental Ir"]}}, "ground_state": {"method": "r²SCAN", "program": "our DFT code", "energy_above_hull_meV_per_atom": 0, "magnetic_order": "none"}, "notes_on_the_results": {"notes": ["Aligned by the mean electrostatic potential, HSE06's valence-band top lies 1.04 eV below r²SCAN's, and its conduction-band bottom 0.59 eV above r²SCAN's, whose gap is 1.59 eV with the supercell's settings. These values leave out spin–orbit coupling, which narrows the ground state's gap by 0.08 eV. Unless it is said below, a deep level stays put while those edges move, so its depth changes by that edge's shift.", "The formation energies and levels are from single points in our DFT code with r²SCAN, at the same k-point, on the structures that VASP relaxed: the perfect cell's and the defect's at a charge of 0. The elements' energies are our DFT code's too, as the chemical potentials are. The structures, the spins and the orbitals that decide which states count are VASP's. So are r²SCAN's own gap and band edges above.", "The defect is neutral at every Fermi level, with no level in the gap.", "At a charge of 0, it has 2 Ir at 2.22 Å and 2 F at 2.64 Å, where F had 2 Ir at 2.01 Å and 2 F at 2.82 Å."]}, "run_times": {"this_property": ["Our DFT code, r²SCAN single point, 3 runs: from 5 s (8 atoms, 100 k-points) to 23 s (64 atoms, 1 k-point) on 4 vCPUs, summing to 47 s.", "Our DFT code, HSE06 single point with band energies (8 atoms, 100 k-points, bands at 1 k-point): 19 s on 16 vCPUs (AMD EPYC).", "Our DFT code, r²SCAN single point with band energies (8 atoms, 6×6×6 k-mesh, bands at 4 k-points): 7 s on 4 vCPUs (AMD EPYC).", "Our DFT code, r²SCAN DFPT Γ-point phonons, permittivity and Born charges with their ground state (8 atoms, 196 k-points, further k-points of its own for the field's response): 24 s on 16 vCPUs (Intel Xeon).", "pydefect, finite-size charge corrections, 13 runs: 2 to 4 s each on 4 vCPUs (AMD EPYC), summing to 39 s.", "Its runs, timed or not, include those on the perfect crystal, and any on an element, but not those behind its hull of competing phases."]}}